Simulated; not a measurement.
{"formula": "Tl6PoO6", "space_group": "R-3", "property": "spin–orbit splittings at the band edges", "method": {"name": "r²SCAN with spin–orbit coupling", "program": "dft", "known_error": "In our tests on 11 semiconductors with no atom heavier than tellurium, r²SCAN's split-off energies were typically 5% under the measured ones (in Carrier and Wei, arXiv:cond-mat/0403409), while its gaps are usually too narrow, and its spin splittings have had only one test against measurement (Sakano et al., arXiv:1205.3005)."}, "notes": ["The bands, and so the gap, were made self-consistent with spin–orbit coupling, with no atom moved.", "The crystal has an inversion, which with time reversal keeps every level twofold, so no band's spins are split.", "Coordinates of k are in the reciprocal axes of the conventional cell.", "The remaining notes are on the crystal's structure and ground state.", "Nearly all the compounds of Po from which the hull is built are copies of like elements' compounds, so a missing competing phase is likelier than usual."], "caution": "The crystal's structure or ground state is in some doubt; see the notes after the results.", "values": {"r²SCAN_gap_without_the_coupling_eV": 1.54, "r²SCAN_gap_with_the_coupling_eV": 1.51, "valence_top_at": "near k = (0.29, −0.27, 0.59)", "conduction_bottom_at": "near k = (0, 0, 0.61)", "valence_spin_splitting_meV": 0, "valence_spin_splitting_coefficient_α_eV_Å": 0, "conduction_spin_splitting_meV": 0, "conduction_spin_splitting_coefficient_α_eV_Å": 0}, "structure": {"cell": {"a": 9.77, "c": 9.515}, "sites": [["Tl", "18f", 0.053, 0.2368, 0.6685], ["Po", "3a", 0, 0, 0], ["O", "18f", -0.0039, 0.8241, 0.8763]], "relaxed_in": "r²SCAN", "starting_structure": "a guess, made by putting other elements into another crystal's structure, with its cell estimated from like compounds, by learned potentials and a fit to DFT's volumes"}, "ground_state": {"method": "r²SCAN", "program": "dft", "energy_above_hull_meV_per_atom": 34, "magnetic_order": "none"}, "notes_on_the_results": {"notes": ["Without the coupling, neither edge is a threefold level that lies clear of the other bands, so no split-off energy is given.", "The remaining notes are on the crystal's structure and ground state.", "Spin–orbit coupling narrows the gap in r²SCAN little, if at all. In our tests on such compounds of Pb, Bi or Po, that gap was typically 20 to 30% narrower than HSE06's, which may itself be too wide."]}, "run_times": {"this_property": ["r²SCAN+SOC single point with band energies (13 atoms, 54 k-points, with a search for the band edges over many further k-points): 4.1 min on 16 vCPUs (AMD EPYC)."]}}